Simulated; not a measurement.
{"material": "amorphous La₀.₅Si₀.₅O₁.₅N₀.₁₇ on monolayer MoTe₂", "family": "amorphous insulators on monolayer channels", "design": {"channel": "MoTe2", "host": "Si", "guest": "La", "share": 0.5, "nitrogen": 0.1}, "what": "one cell of amorphous La₀.₅Si₀.₅O₁.₅N₀.₁₇", "formula": "La19N7O56Si19", "method": "Quenched from the melt with the learned potential PET-MAD, which also gave the vibrations, and relaxed with its cell in r²SCAN (our DFT code). The gap with vibrations is from one snapshot, so its difference from the gap at rest is noisy. A gap is at Γ. It passes over one filled level for every 20 anions, and up to as many empty ones that are spread over fewer than ten atoms. The optical permittivity is from r²SCAN in VASP.", "check_against_measurements": {"summary": "This method failed its check, against 20 barriers for holes by photoemission on MoS₂ and WS₂ of one or more layers. A change of insulator was 1.31 eV off (root mean square), where 0.5 was allowed and predicting no change gives 1.28. The values were 1.0 eV off, and the worst, one each of TiO₂ and ZnO, 2.5 eV. Three changes of channel on silica were 0.95 eV off, against 0.57. Six conduction edges by internal photoemission were from 0.4 eV too low to 1.4 eV too high. These figures are from before hydrogen was tethered to the anions in the melt. The channel's gap, which the barrier for electrons subtracts, is unchecked, as are the density, the permittivity and the bonds.", "properties": {}}, "caveats": ["By our own rule, a cell is partly crystallised if its cations' strongest Bragg peak is over half a perfect crystal's. Glassy ones have 0.15 to 0.4 of it, and some lie between.", "The hybrid's gaps of these glasses can miss those of real films by about 2 eV either way. Silica's is 9.9 eV against a measured 8.9 (Afanas'ev and Stesmans, 2000)."], "quench_ps": 14.1, "partly_crystallised": false, "density_g_cm3": 4.656, "optical_permittivity_zz": 3.418, "gap_ev": {"r2scan": 3.819, "hse06": 4.812, "dielectric_dependent_pbe0": 5.904, "dielectric_dependent_pbe0_with_vibrations": 5.711}, "cations": {"La": {"anions_around": 7.158, "median_bond_angstrom": 2.549}, "Si": {"anions_around": 4.053, "median_bond_angstrom": 1.645}}, "largest_force_left_ev_angstrom": 0.231, "structure_from_learned_potential": {"lattice_angstrom": [[11.359, 0.0, 0.0], [0.0, 11.359, 0.0], [0.0, 0.0, 11.359]], "sites_fractional": [["O", 0.5816, 0.059, 0.398], ["O", 0.2537, 0.7783, 0.5364], ["O", 0.8841, 0.5409, 0.5972], ["O", 0.871, 0.7346, 0.4845], ["La", 0.1483, 0.575, 0.1193], ["Si", 0.4716, 0.603, 0.1259], ["N", 0.9142, 0.3164, 0.8187], ["Si", 0.2455, 0.2037, 0.5204], ["O", 0.8512, 0.0719, 0.0251], ["O", 0.4429, 0.2284, 0.9229], ["La", 0.9893, 0.5341, 0.7781], ["O", 0.9994, 0.6253, 0.9605], ["Si", 0.2338, 0.6608, 0.6133], ["O", 0.1943, 0.488, 0.8388], ["O", 0.8903, 0.754, 0.7118], ["La", 0.7942, 0.4884, 0.1381], ["La", 0.7835, 0.9453, 0.8087], ["La", 0.9234, 0.2153, 0.6178], ["O", 0.9026, 0.422, 0.3187], ["La", 0.6114, 0.6346, 0.8764], ["O", 0.1741, 0.942, 0.7321], ["Si", 0.3184, 0.15, 0.9174], ["Si", 0.9073, 0.7139, 0.0287], ["La", 0.3223, 0.4383, 0.3515], ["O", 0.9198, 0.0311, 0.6896], ["O", 0.2558, 0.6961, 0.753], ["O", 0.5114, 0.2522, 0.7119], ["O", 0.6149, 0.0829, 0.8675], ["O", 0.4126, 0.9566, 0.7223], ["N", 0.5959, 0.8386, 0.8325], ["Si", 0.5384, 0.8847, 0.701], ["N", 0.9314, 0.9339, 0.2026], ["O", 0.0133, 0.0802, 0.4723], ["La", 0.7723, 0.7919, 0.2996], ["N", 0.9993, 0.2001, 0.2527], ["O", 0.2869, 0.1407, 0.778], ["O", 0.2532, 0.6764, 0.9705], ["O", 0.5454, 0.5698, 0.4905], ["O", 0.7115, 0.582, 0.3085], ["N", 0.5205, 0.1129, 0.1625], ["Si", 0.0063, 0.3496, 0.2516], ["Si", 0.9464, 0.9678, 0.058], ["La", 0.5299, 0.313, 0.1208], ["La", 0.3253, 0.3754, 0.7137], ["O", 0.3542, 0.5221, 0.1248], ["O", 0.7898, 0.96, 0.4165], ["O", 0.4898, 0.7644, 0.6286], ["Si", 0.6887, 0.0185, 0.4975], ["O", 0.0603, 0.8058, 0.3708], ["La", 0.0068, 0.227, 0.9843], ["Si", 0.8321, 0.6735, 0.6078], ["O", 0.7359, 0.2939, 0.1564], ["O", 0.3003, 0.5376, 0.5803], ["O", 0.0927, 0.6346, 0.6039], ["O", 0.4065, 0.9484, 0.2773], ["O", 0.2092, 0.6151, 0.318], ["O", 0.7685, 0.6818, 0.0174], ["O", 0.3642, 0.2859, 0.5142], ["Si", 0.5652, 0.2106, 0.8378], ["La", 0.1605, 0.8586, 0.9284], ["O", 0.6604, 0.3106, 0.8826], ["O", 0.1241, 0.4127, 0.3007], ["O", 0.1393, 0.0009, 0.2922], ["La", 0.0178, 0.8887, 0.5715], ["O", 0.6382, 0.9247, 0.2091], ["O", 0.4818, 0.6225, 0.2741], ["Si", 0.5832, 0.703, 0.5406], ["O", 0.3337, 0.0194, 0.9753], ["La", 0.7862, 0.1157, 0.2315], ["Si", 0.0621, 0.8799, 0.2487], ["O", 0.7375, 0.3363, 0.6639], ["Si", 0.7727, 0.3658, 0.8006], ["O", 0.6909, 0.67, 0.6307], ["O", 0.7424, 0.1555, 0.5125], ["O", 0.1545, 0.2727, 0.6055], ["Si", 0.288, 0.0177, 0.6963], ["O", 0.1553, 0.8157, 0.1584], ["N", 0.6429, 0.9602, 0.6247], ["La", 0.0127, 0.5857, 0.4149], ["O", 0.6067, 0.7772, 0.4254], ["Si", 0.5822, 0.548, 0.3512], ["O", 0.9352, 0.671, 0.1693], ["O", 0.1978, 0.1899, 0.3856], ["O", 0.7734, 0.505, 0.8352], ["O", 0.2221, 0.2239, 0.9879], ["O", 0.4152, 0.5419, 0.8363], ["Si", 0.0737, 0.1183, 0.3516], ["La", 0.3031, 0.786, 0.3461], ["Si", 0.2866, 0.5993, 0.8564], ["La", 0.5287, 0.9316, 0.0098], ["O", 0.4833, 0.7267, 0.0575], ["La", 0.5945, 0.2895, 0.5265], ["O", 0.353, 0.2935, 0.2211], ["O", 0.5832, 0.5229, 0.081], ["O", 0.0754, 0.0275, 0.0238], ["O", 0.9995, 0.3942, 0.1114], ["O", 0.5519, 0.4084, 0.3376], ["La", 0.2939, 0.1155, 0.1835], ["O", 0.2764, 0.0693, 0.5631], ["Si", 0.5356, 0.0102, 0.2676], ["N", 0.9388, 0.8485, 0.9701]]}, "structure_after_r2scan": {"lattice_angstrom": [[11.245, 0.393, 0.041], [0.393, 11.173, 0.439], [0.041, 0.439, 11.861]], "sites_fractional": [["O", 0.6195, 0.0414, 0.3688], ["O", 0.2427, 0.7949, 0.5391], ["O", 0.9056, 0.5118, 0.6247], ["O", 0.8922, 0.6924, 0.4841], ["La", 0.1416, 0.5994, 0.1348], ["Si", 0.477, 0.5838, 0.1169], ["N", 0.906, 0.3176, 0.835], ["Si", 0.2332, 0.2262, 0.5107], ["O", 0.8155, 0.1171, 0.0727], ["O", 0.4365, 0.2137, 0.9252], ["La", 0.9498, 0.5504, 0.8198], ["O", 0.9978, 0.725, 0.9458], ["Si", 0.2226, 0.6829, 0.6308], ["O", 0.1722, 0.498, 0.8312], ["O", 0.8475, 0.7307, 0.7008], ["La", 0.789, 0.4993, 0.1648], ["La", 0.782, 0.9278, 0.7887], ["La", 0.9219, 0.2102, 0.6129], ["O", 0.9699, 0.4462, 0.3157], ["La", 0.5901, 0.6238, 0.865], ["O", 0.1741, 0.9498, 0.7507], ["Si", 0.3147, 0.137, 0.9222], ["Si", 0.8737, 0.7352, 0.0203], ["La", 0.3526, 0.4212, 0.3176], ["O", 0.9223, 0.0191, 0.6732], ["O", 0.2698, 0.7048, 0.7566], ["O", 0.4969, 0.2558, 0.7195], ["O", 0.623, 0.0753, 0.8648], ["O", 0.4085, 0.9831, 0.7132], ["N", 0.5947, 0.8341, 0.8187], ["Si", 0.5346, 0.9029, 0.6976], ["N", 0.9337, 0.9462, 0.2014], ["O", 0.0146, 0.099, 0.4454], ["La", 0.8144, 0.785, 0.3111], ["N", 0.0243, 0.2132, 0.2347], ["O", 0.2681, 0.1548, 0.7892], ["O", 0.2401, 0.6654, 0.9659], ["O", 0.5081, 0.6633, 0.4477], ["O", 0.7117, 0.5926, 0.3294], ["N", 0.5301, 0.0657, 0.1471], ["Si", 0.0387, 0.3629, 0.2241], ["Si", 0.8848, 0.9832, 0.0657], ["La", 0.5993, 0.2589, 0.095], ["La", 0.3127, 0.3813, 0.7138], ["O", 0.3482, 0.5311, 0.1262], ["O", 0.8308, 0.9424, 0.4448], ["O", 0.4972, 0.7879, 0.6246], ["Si", 0.6942, 0.9805, 0.489], ["O", 0.0625, 0.8119, 0.3612], ["La", 0.9954, 0.2244, 0.9983], ["Si", 0.8295, 0.6408, 0.6004], ["O", 0.742, 0.3066, 0.2143], ["O", 0.271, 0.5516, 0.5891], ["O", 0.0788, 0.6775, 0.6363], ["O", 0.4175, 0.9423, 0.3099], ["O", 0.2123, 0.5968, 0.3334], ["O", 0.79, 0.6348, 0.974], ["O", 0.3557, 0.2925, 0.5171], ["Si", 0.5563, 0.204, 0.8381], ["La", 0.164, 0.8679, 0.9343], ["O", 0.6482, 0.3025, 0.8786], ["O", 0.1767, 0.3928, 0.2179], ["O", 0.1554, 0.0055, 0.2833], ["La", 0.0116, 0.8797, 0.552], ["O", 0.6324, 0.858, 0.2261], ["O", 0.4906, 0.6003, 0.2561], ["Si", 0.587, 0.7325, 0.5337], ["O", 0.3414, 0.9982, 0.9678], ["La", 0.8286, 0.1298, 0.2979], ["Si", 0.0707, 0.8947, 0.243], ["O", 0.7365, 0.2998, 0.6725], ["Si", 0.763, 0.3529, 0.795], ["O", 0.6848, 0.6304, 0.5875], ["O", 0.7553, 0.1492, 0.4892], ["O", 0.1252, 0.3164, 0.5536], ["Si", 0.273, 0.0364, 0.7078], ["O", 0.1615, 0.8234, 0.1579], ["N", 0.6321, 0.9898, 0.6198], ["La", 0.061, 0.5392, 0.4738], ["O", 0.6532, 0.8346, 0.4617], ["Si", 0.5788, 0.566, 0.3663], ["O", 0.9104, 0.6811, 0.1507], ["O", 0.2191, 0.1925, 0.3782], ["O", 0.7387, 0.4975, 0.798], ["O", 0.2159, 0.1968, 0.0028], ["O", 0.4, 0.5195, 0.8396], ["Si", 0.0974, 0.1296, 0.3382], ["La", 0.3049, 0.7748, 0.3589], ["Si", 0.2717, 0.5933, 0.8567], ["La", 0.5663, 0.9081, 0.0146], ["O", 0.4941, 0.7074, 0.0402], ["La", 0.588, 0.2479, 0.5411], ["O", 0.4318, 0.2805, 0.2128], ["O", 0.5858, 0.4905, 0.0783], ["O", 0.0021, 0.0067, 0.9821], ["O", 0.9833, 0.4167, 0.0981], ["O", 0.5548, 0.4324, 0.4165], ["La", 0.3292, 0.1229, 0.1834], ["O", 0.2378, 0.0974, 0.5831], ["Si", 0.5518, 0.9731, 0.2666], ["N", 0.8042, 0.8766, 0.0107]]}, "run_times": ["r²SCAN and HSE06 on the channel in our DFT code, 2 runs (3 to 12 atoms): 17 to 235 s each on 16 vCPUs (AMD EPYC, Intel Xeon).", "melt, quench and vibrations of the glass with PET-MAD, 6 runs (101 atoms): 1,865 to 2,825 s each on 4 vCPUs (AMD EPYC).", "r²SCAN relaxation of the glass in our DFT code, 6 runs (101 atoms): 283 to 578 s each on 16 vCPUs (AMD EPYC, Intel Xeon).", "levels of the glass in our DFT code, once with HSE06 and twice with dielectric-dependent PBE0, 6 runs (101 atoms): 199 to 437 s each on 16 vCPUs (AMD EPYC, Intel Xeon).", "melt and quench of the film with PET-MAD, 16 runs (156 atoms): 2,426 to 2,718 s each on 4 vCPUs (AMD EPYC).", "relaxation of the sheet on the film with PET-MAD and D3, 16 runs (192 atoms): 566 to 838 s each on 4 vCPUs (AMD EPYC).", "r²SCAN+rVV10 relaxation of the stack in our DFT code, 16 runs (192 atoms): 123 to 572 s each on 16 vCPUs (AMD EPYC, Intel Xeon)."]}